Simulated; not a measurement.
{"formula": "YSc3Ir2", "space_group": "Pmc2_1", "property": "plasma frequency and Fermi velocity", "method": {"name": "r²SCAN", "program": "The DFT code and BoltzTraP2 26.3.1", "known_error": "In our tests on 28 metals, its plasma frequencies missed the measured ones by 13% in the median and were mostly too high, most of all in the magnets Fe and FeSn, at 1.7 and 2.6 times the measured."}, "notes": ["BoltzTraP2 interpolated the bands from 966 irreducible k-points. The sums over the Fermi surface are at 300 K, without spin–orbit coupling. The plasma frequency is Drude's, unscreened. All electrons are taken to have one mean free path λ, which isn't calculated. Correlations that make electrons heavier are left out."], "values": {"plasma_frequency_eV": 1.9, "rms_fermi_velocity_1e5_m_per_s": 1.73, "resistivity_times_mean_free_path_1e-16_ohm_m2": 26.1, "lowest_plasma_frequency_eV": 1.84, "highest_plasma_frequency_eV": 2.02, "resistivity_times_mean_free_path_along_best_axis_1e-16_ohm_m2": 23.7, "resistivity_times_mean_free_path_along_worst_axis_1e-16_ohm_m2": 27.8}, "structure": {"cell": {"a": 4.186, "b": 8.624, "c": 6.963}, "sites": [["Y", "2a", 0, 0.0787, 0], ["Sc", "2a", 0, 0.3303, 0.3655], ["Sc", "2b", 0.5, 0.1924, 0.6529], ["Sc", "2b", 0.5, 0.4151, 0.0225], ["Ir", "2a", 0, 0.3578, 0.7619], ["Ir", "2b", 0.5, 0.1518, 0.27]], "relaxed_in": "r²SCAN", "starting_structure": "a calculated one from the Alexandria database"}, "ground_state": {"method": "r²SCAN", "program": "dft", "energy_above_hull_meV_per_atom": 22, "magnetic_order": "none"}, "notes_on_the_results": {"notes": ["The plasma frequency is 2.02 eV along a, 1.85 along b and 1.84 along c, with a root mean square of 1.90. On their own k-mesh, these sums have 0.97 states per eV and atom at the Fermi level.", "The resistivity times λ is 23.7 × 10⁻¹⁶ Ω m² along a, 27.1 along c and 27.8 along b, with a harmonic mean of 26.1."]}, "run_times": {"this_property": ["r²SCAN single point with band energies, 7 runs (12 atoms, 168 k-points): from 18 s (bands at 60 k-points) to 61 s (bands at 966 k-points) on 16 vCPUs (AMD EPYC), summing to 3.9 min.", "BoltzTraP2, band interpolation and Boltzmann transport, 4 runs (12 atoms, 7 bands): from 3 s (60 irreducible k-points) to 7 s (966 irreducible k-points) on 4 vCPUs (AMD EPYC), summing to 17 s.", "Together these used 64 vCPU-minutes."]}}